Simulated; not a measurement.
{"formula": "CaB6", "space_group": "Pm-3m", "property": "relaxed structure and ground state", "method": {"name": "LDA", "program": "dft", "in_general": "The crystal is relaxed with density functional theory in a plane-wave PAW code, using LDA, the local density approximation, with spin. DFT starts from a learned potential's guess (PET-MAD or PET-OMat) where that lies near the starting structure, and from the starting structure too where the guess goes far. A few collinear magnetic orders are tried wherever a moment survives, and the relaxation keeps the starting symmetry unless such an order lowers it. All this is at 0 K, for perfectly ordered crystals, without zero-point energy, spin–orbit coupling, a Hubbard U or long-range dispersion forces.", "caveats": ["Its PAW files were made for PBE, and in tests two programs' LDA formation energies typically differed by 0.01 eV per atom, and by 0.02 in oxides."]}, "values": {"volume_Å3_per_atom": 9.76, "density_g_per_cm3": 2.55, "formation_energy_eV_per_atom": -0.405, "band_gap_eV": 0.0, "magnetic_order": "none"}, "structure": {"cell": {"a": 4.088}, "sites": [["Ca", "1a", 0, 0, 0], ["B", "6f", 0.2016, 0.5, 0.5]], "relaxed_in": "LDA", "starting_structure": "a measured one from the Crystallography Open Database", "before_relaxation": {"space_group": "Pm-3m", "cell": {"a": 4.15}, "sites": [["Ca", "1a", 0, 0, 0], ["B", "6f", 0.2, 0.5, 0.5]]}}, "measured": ["Measured at an unlisted temperature: a = 4.150 Å (Zeitschrift für Physikalische Chemie, Abteilung B: Chemie der Elementarprozesse, Aufbau der Materie 19, 314, 1932; COD 1010302). Cells that old were often given in kX units, and so may be 0.2% too short. The relaxed volume is 4.4% smaller. In the measured cell, the relaxed fractional coordinates put every atom within 0.01 Å of its measured place."], "notes_on_the_results": {"notes": ["Relaxed CaB₆: space group Pm-3m, 7 atoms in the primitive cell, 9.76 Å³ per atom, 2.55 g/cm³", "Neighbours: Ca has 24 B at 3.01 Å. B has 5 B (1 at 1.65 and 4 at 1.73 Å) and 4 Ca at 3.01 Å.", "Formation energy: −0.405 eV per atom, from fcc Ca (space group Fm-3m) and α-rhombohedral B (space group R-3m).", "Magnetism: no moments survive from a start with parallel spins.", "Band gap (LDA): none, as the valence and conduction bands overlap, by at least 0.09 eV. The density of states at the Fermi level, averaged over about 0.1 eV, is 0.04 per eV per atom."]}, "run_times": {"this_calculation": ["LDA single point, 4 runs (7 atoms): from 3 s (128 k-points, spin-polarised) to 3 s (256 k-points, light settings) on 4 vCPUs (Intel Xeon), summing to 12 s.", "LDA relaxation (7 atoms, 256 k-points, 6 steps): 4 s on 4 vCPUs (AMD EPYC).", "LDA single point with band energies, 4 runs (7 atoms, 500 k-points): from 3 s (bands at 80 k-points) to 8 s (bands at 389 k-points) on 4 vCPUs, summing to 17 s.", "Together these used 2.2 vCPU-minutes."]}}